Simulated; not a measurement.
{"formula": "Sc5Si2Te", "space_group": "I4/mcm", "property": "surface energy and work function", "of": {"face": "(1 0 1)", "terminations": ["Sc, with Sc at 0.15 Å and Si at 0.82 Å beneath it as cut", "Sc, with Si at 0.68 Å beneath it as cut"]}, "method": {"name": "r²SCAN on a slab", "program": "dft", "known_error": "In our r²SCAN tests on four faces of Fe and Ni, work functions were 0.25 to 1.0 eV too low, and Fe's mean surface energy matched measurement; other magnets' are untested."}, "notes": ["The slab was started in the crystal's magnetic order, and no other was tried at the face.", "The surface stress is rough: in our test on one face of a metal, it went from 0.8 to 1.9 N/m with the mesh and the thickness.", "The moments are sizes, for each element's outermost atoms, however deep those lie. Each is within a sphere whose radius is about 0.4 of its atom's shortest bond, so a change in that bond at the face changes the value by that alone.", "The cut parts a slightly buckled plane of atoms, and a face that ends in the whole plane can have very different values.", "The cut breaks 22.7 Sc–Sc (3.23 to 3.69 Å), 11.3 Sc–Si (2.79 to 2.80 Å), 9.5 Sc–Te (3.02 to 3.25 Å) and 1.9 Si–Si (2.66 Å) bonds per nm², for the two new faces together.", "The slab's two sides differ, so its energy and stress are their means, and any pair of numbers is in the order of the terminations.", "The slab is bare and stoichiometric. A learned potential (PET-OMat) chose its cut and starting positions, from which r²SCAN relaxed it, with its middle held. A reconstruction may have been missed, and no other thickness was tried.", "The values leave out spin–orbit coupling.", "The remaining notes are on the crystal's structure and ground state.", "r²SCAN can give a metal moments that are too large, or that the real one lacks, and can choose the wrong order."], "structure": {"cell": {"a": 7.129, "c": 13.013}, "sites": [["Sc", "4c", 0, 0, 0], ["Sc", "16l", 0.1642, 0.6642, 0.1405], ["Si", "8h", 0.3683, 0.8683, 0], ["Te", "4a", 0, 0, 0.25]], "relaxed_in": "r²SCAN", "starting_structure": "a calculated one from the Alexandria database", "slab": {"atoms": 32, "thickness_A": 12.5, "surface_cell": {"a": 7.13, "b": 8.23, "gamma": 115.7}}}, "values": {"mean_surface_energy_J_per_m2": 1.34, "work_function_eV": [2.96, 3.07], "mean_tensile_surface_stress_averaged_over_directions_N_per_m": 0.7, "outer_atoms_move_out_from_slab_middle_A": [{"Sc": -0.1}, {"Sc": -0.21}], "moment_within_spheres_of_topmost_atoms_μB": [{"Sc": 0.59}, {"Sc": 0.24}], "their_moment_within_spheres_in_the_crystal_μB": [{"Sc": 0.46}, {"Sc": 0.31}]}, "ground_state": {"method": "r²SCAN", "program": "dft", "energy_above_hull_meV_per_atom": 46, "magnetic_order": "ferromagnetic"}, "notes_on_the_results": {"notes": ["Another cut of this face gives 1.34 J/m²."]}, "run_times": {"this_property": ["The learned potential PET-OMat, first guess at the structure, which DFT may not use (16 atoms): 9 s on 4 vCPUs (Intel Xeon).", "The learned potential PET-OMat, screening and relaxations of candidate slabs, 3 runs (at most 96 atoms): from 54 s (1 face) to 2.6 min (13 faces) on 16 vCPUs (Intel Xeon), summing to 4.5 min.", "r²SCAN relaxation in a fixed cell, 6 runs (spin-polarised, cell with vacuum): from 68 s (32 atoms, 36 k-points, 5 steps) to 14 min (64 atoms, 15 k-points, 6 steps) on 16 vCPUs, summing to 34 min.", "r²SCAN single point, 11 runs (spin-polarised): from 73 s (16 atoms, 637 k-points) to 9.1 min (64 atoms, 35 k-points, cell with vacuum) on 16 vCPUs (AMD EPYC), summing to 45 min.", "Together these used 22 vCPU-hours.", "These runs were for 6 cuts of its faces together."]}}